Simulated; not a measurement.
{"series": "Ag adatoms on Mo(110), with a pseudomorphic cap beneath them", "what_changes": "the cap", "about": "These values are gathered from the members' own records, and the series may have further members that aren't given here. A pair of members is compared in the methods that have both. The methods disagree on it if two put it in opposite orders, each by more than any stated margin, and it's otherwise too close to tell if one is within that margin. Signs are counted likewise. A percentage is null where the mean size is within the margin. Agreement between methods doesn't show that they're right.", "quantities": [{"quantity": "barrier for hopping, in the easiest direction, in eV", "methods_and_checks": [{"for": ["none"], "about": "Plane-wave PAW in the DFT code. Sites and paths were searched on a learned potential that was corrected to each member's first method, and were converged in every semilocal one, while any hybrid's values are single points. A barrier for hopping is the highest saddle on the lowest route that was found from the adatom's lowest site to a copy of it, less that site's energy. On flat faces, mostly of metals, r²SCAN+rVV10's barriers have a median error of 26% against 87 measurements, which misses our mark of 20%."}, {"for": ["1 Ag layer"], "about": "Plane-wave PAW in the DFT code. Sites and paths were searched on a learned potential that was corrected to each member's first method, and were converged in every semilocal one, while any hybrid's values are single points. A barrier for hopping is the highest saddle on the lowest route that was found from the adatom's lowest site to a copy of it, less that site's energy. On flat faces, mostly of metals, r²SCAN+rVV10's barriers have a median error of 26% against 87 measurements, which misses our mark of 20%. No strained, capped, alloyed or partly covered metal was among them."}], "members": [{"member": "none", "r²SCAN+rVV10": 0.185, "PBEsol": 0.19, "RPBE": 0.136}, {"member": "1 Ag layer", "note": "Its own record lists a doubt.", "r²SCAN+rVV10": 0.219, "PBEsol": 0.236, "RPBE": 0.151}], "agreement": {"margin": 0.02, "all methods": {"on_each_member's_sign": {"agree": 2, "disagree": 0}, "on_each_pair's_order": {"agree": 0, "disagree": 0, "too_close_to_tell": 1}}, "PBEsol against r²SCAN+rVV10": {"on_each_member's_sign": {"agree": 2, "disagree": 0}, "on_each_pair's_order": {"agree": 1, "disagree": 0}, "mean_difference": 0.011, "mean_absolute_difference_as_percent_of_the_mean_size": 5.4, "mean_absolute_difference_in_changes_between_members_as_percent_of_their_mean_size": 35.3}, "RPBE against r²SCAN+rVV10": {"on_each_member's_sign": {"agree": 2, "disagree": 0}, "on_each_pair's_order": {"agree": 0, "disagree": 0, "too_close_to_tell": 1}, "mean_difference": -0.0585, "mean_absolute_difference_as_percent_of_the_mean_size": 29.0, "mean_absolute_difference_in_changes_between_members_as_percent_of_their_mean_size": 55.9}}}, {"quantity": "adsorption energy, in eV", "methods_and_checks": ["Plane-wave PAW in the DFT code. Sites and paths were searched on a learned potential that was corrected to each member's first method, and were converged in every semilocal one, while any hybrid's values are single points. An adsorption energy is from the clean slab and the free atom, and is negative where the atom binds. Against 26 measured adsorption energies of metal atoms, nearly all on metals, r²SCAN+rVV10's median error is 26% (0.53 eV; always guessing the measured median gives 15%), and it binds too strongly in 21. That misses our mark of 10%."], "members": [{"member": "none", "r²SCAN+rVV10": -3.065, "PBEsol": -3.031, "RPBE": -2.242}, {"member": "1 Ag layer", "note": "Its own record lists a doubt.", "r²SCAN+rVV10": -2.611, "PBEsol": -2.524, "RPBE": -1.713}, {"member": "2 Ag layers", "note": "Its own record lists a doubt. In RPBE its slab has a lower, reconstructed top layer, from which any adsorption energy counts.", "r²SCAN+rVV10": -2.602, "PBEsol": -2.552, "RPBE": -1.658}], "agreement": {"margin": 0.02, "all methods": {"on_each_member's_sign": {"agree": 3, "disagree": 0}, "on_each_pair's_order": {"agree": 2, "disagree": 1}}, "PBEsol against r²SCAN+rVV10": {"on_each_member's_sign": {"agree": 3, "disagree": 0}, "on_each_pair's_order": {"agree": 2, "disagree": 0, "too_close_to_tell": 1}, "mean_difference": 0.057, "mean_absolute_difference_as_percent_of_the_mean_size": 2.1, "mean_absolute_difference_in_changes_between_members_as_percent_of_their_mean_size": 11.4}, "RPBE against r²SCAN+rVV10": {"on_each_member's_sign": {"agree": 3, "disagree": 0}, "on_each_pair's_order": {"agree": 2, "disagree": 0, "too_close_to_tell": 1}, "mean_difference": 0.888, "mean_absolute_difference_as_percent_of_the_mean_size": 32.2, "mean_absolute_difference_in_changes_between_members_as_percent_of_their_mean_size": 26.1}}}]}